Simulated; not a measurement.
{"formula": "BiMnTeO6", "space_group": "P2_1/c", "property": "band gap", "method": {"name": "HSE06, without phonons or spin–orbit coupling, but for the values that name the coupling", "program": "dft", "known_error": "In our tests on 44 magnetic insulators of 3d metals, HSE06 missed the measured gap, mostly an edge of absorption, by 0.7 eV on average, and was usually too wide."}, "notes": ["Excitations within a partly filled d shell can absorb light far below this gap.", "That is with the moments along c, and is only an estimate, since a magnet's band edges may be other states in the two methods.", "Coordinates of k are in the reciprocal axes of the conventional cell.", "The remaining notes are on the crystal's structure and ground state.", "r²SCAN+U can choose the wrong magnetic order, or give one to a crystal that really has none."], "structure": {"cell": {"a": 5.182, "b": 9.108, "c": 9.972, "beta": 90.09}, "sites": [["Bi", "4e", 0.2408, 0.2392, 0.5003], ["Mn", "4e", 0.2759, 0.585, 0.7454], ["Te", "4e", 0.2358, 0.5838, 0.2659], ["O", "4e", 0.0419, 0.0492, 0.6534], ["O", "4e", 0.0652, 0.0814, 0.1242], ["O", "4e", 0.1295, 0.748, 0.1551], ["O", "4e", 0.3977, 0.7326, 0.3728], ["O", "4e", 0.404, 0.0775, 0.8624], ["O", "4e", 0.4622, 0.0579, 0.3453]], "relaxed_in": "r²SCAN+U (U = 1.7 eV on Mn)", "starting_structure": "a calculated one from the Open Quantum Materials Database"}, "values": {"band_gap_eV": 2.91, "gap_type": "indirect", "valence_top_at": "zone-boundary point k = (0, 0.5, 0)", "conduction_bottom_at": "zone-boundary point k = (0.5, 0, 0)", "least_direct_gap_eV": 2.97, "least_direct_gap_at": "zone-boundary point k = (0.5, 0, 0)", "band_gap_with_spin_orbit_eV": 2.86, "sizes_of_the_largest_moments_within_atomic_spheres_μB": {"Mn": 3.31}}, "ground_state": {"method": "r²SCAN+U", "program": "dft", "energy_above_hull_meV_per_atom": 0, "band_gap_eV": 1.56, "band_gap_with_spin_orbit_eV": 1.51, "magnetic_order": "antiferromagnetic"}, "notes_on_the_results": {"notes": ["The gap with spin–orbit coupling is HSE06's, less the 0.05 eV that the coupling takes from the gap in r²SCAN+U on this structure."]}, "run_times": {"this_property": ["HSE06 single point with band energies (36 atoms, 16 k-points, bands at 5 k-points, spin-polarised): 2.5 min on 16 vCPUs (AMD EPYC)."]}}